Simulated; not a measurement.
{"formula": "C24H24MnN6O4", "space_group": "P-1", "property": "relaxed structure and formation energy", "method": {"name": "r²SCAN+rVV10", "program": "dft", "known_error": "On molecular and organic crystals with hydrogen in our tests, none with a Hubbard U, it put 14 formation energies 0.1 eV per atom below their measured enthalpies, and made volumes 5% too small, on average. Its competing phases and elements may have used one too. Put on one zero, their energies agreed within 0.13 meV per atom in nine of ten, but about one magnetic run in fifty ended in another state."}, "notes": ["The hull is built from a list of measured and predicted phases of these elements, in the same method. Most of those were relaxed by a learned potential and then loosely by DFT, which in a few left the potential's cell as it was.", "In our tests the cohesive energies of 22 transition metals missed by 0.4 eV per atom on average, and a compound carries its elements' errors in proportion.", "The formation energy leaves out zero-point energy, which matters with so much hydrogen.", "An organic compound can lie far above the hull and still keep, since its bonds change only over high barriers.", "The groups are judged by their atoms' distances, and leave out bonds to metals.", "A label such as N1 counts that element's sites, in the structure's order.", "The formation energy is relative to N₂ molecules, H₂ molecules, antiferromagnetic δ-Mn (lower in r²SCAN+rVV10 than its usual form), graphite and O₂ molecules.", "Our list of phases has no other structure of this formula, so none was compared.", "Its gap is called direct or indirect in the zone of the magnetic cell, which is twice as large as the crystal's primitive cell and folds its bands.", "Without a U, the gap in r²SCAN+rVV10 of a compound with moments on an open d shell can be several times too narrow.", "r²SCAN+rVV10 can choose the wrong magnetic order, or give one to a crystal that really has none."], "caution": "Some of these results are doubtful; see the notes after them.", "structure": {"cell": {"a": 5.023, "b": 9.299, "c": 11.549, "alpha": 93.69, "beta": 93.23, "gamma": 104.06}, "sites": [["N", "2i", 0.1133, 0.0847, 0.8282], ["N", "2i", 0.1126, 0.197, 0.6688], ["N", "2i", 0.3138, 0.1232, 0.6601], ["H", "2i", -0.0664, 0.2035, 0.5036], ["H", "2i", 0.0197, 0.4335, 0.3357], ["H", "2i", 0.1142, 0.6637, 0.3909], ["H", "2i", 0.1715, 0.7814, 0.2047], ["H", "2i", 0.1441, 0.5927, 0.0986], ["H", "2i", 0.2137, 0.3432, 0.1341], ["H", "2i", 0.1954, 0.4985, 0.7612], ["H", "2i", 0.2812, 0.6864, 0.7333], ["H", "2i", 0.2986, 0.1986, 0.2912], ["H", "2i", 0.1864, 0.1242, 0.4221], ["H", "2i", 0.443, 0.989, 0.7835], ["H", "2i", 0.4709, 0.8506, 0.6077], ["Mn", "1a", 0, 0, 0], ["C", "2i", -0.0048, 0.1729, 0.7689], ["C", "2i", 0.0383, 0.2824, 0.5754], ["C", "2i", 0.1953, 0.5746, 0.6929], ["C", "2i", 0.2822, 0.3938, 0.5367], ["C", "2i", 0.3033, 0.5526, 0.0574], ["C", "2i", 0.3061, 0.057, 0.7583], ["C", "2i", 0.3394, 0.4128, 0.0761], ["C", "2i", 0.3548, 0.5377, 0.5934], ["C", "2i", 0.3538, 0.1993, 0.3843], ["C", "2i", 0.4203, 0.7906, 0.9582], ["C", "2i", 0.4261, 0.3542, 0.4439], ["C", "2i", 0.4633, 0.6411, 0.9814], ["O", "2i", 0.1943, 0.8166, 0.9824], ["O", "2i", 0.3884, 0.1204, 0.0868]], "relaxed_in": "r²SCAN+rVV10", "before_relaxation": {"source": "a measured one from the Crystallography Open Database", "space_group": "P-1", "cell": {"a": 5.059, "b": 9.54, "c": 11.701, "alpha": 90.95, "beta": 91.6, "gamma": 100.87}, "sites": [["N", "2i", 0.1177, 0.0833, 0.8258], ["N", "2i", 0.1256, 0.1942, 0.6637], ["N", "2i", 0.3327, 0.1221, 0.6607], ["H", "2i", 0.0039, 0.2136, 0.5019], ["H", "2i", 0.0116, 0.4789, 0.326], ["H", "2i", 0.0914, 0.6782, 0.4136], ["H", "2i", 0.1456, 0.7913, 0.218], ["H", "2i", 0.1639, 0.588, 0.0892], ["H", "2i", 0.2044, 0.3544, 0.1134], ["H", "2i", 0.2167, 0.4885, 0.7571], ["H", "2i", 0.2176, 0.6455, 0.7192], ["H", "2i", 0.2915, 0.231, 0.308], ["H", "2i", 0.2957, 0.154, 0.4251], ["H", "2i", 0.4341, 0.9989, 0.7821], ["H", "2i", 0.437, 0.801, 0.6408], ["Mn", "1a", 0, 0, 0], ["C", "2i", 0.0022, 0.1702, 0.7611], ["C", "2i", 0.0595, 0.2775, 0.5671], ["C", "2i", 0.1762, 0.5468, 0.6953], ["C", "2i", 0.2925, 0.3924, 0.5339], ["C", "2i", 0.2997, 0.5528, 0.0527], ["C", "2i", 0.3161, 0.0579, 0.7597], ["C", "2i", 0.3247, 0.4127, 0.0678], ["C", "2i", 0.3443, 0.5235, 0.5931], ["C", "2i", 0.3944, 0.2249, 0.3773], ["C", "2i", 0.4378, 0.7927, 0.9642], ["C", "2i", 0.4461, 0.3681, 0.4396], ["C", "2i", 0.4731, 0.6417, 0.9843], ["O", "2i", 0.2146, 0.8233, 0.9874], ["O", "2i", 0.3669, 0.1235, 0.0784]]}}, "values": {"formation_energy_eV_per_atom": -0.2, "energy_above_hull_meV_per_atom": 184, "cohesive_energy_eV_per_atom": 5.03, "band_gap_eV": 1.84, "gap_is_direct": true, "least_direct_gap_eV": 1.84, "density_g_per_cm3": 1.64, "volume_Å3_per_atom": 8.83, "magnetic_order": "antiferromagnetic", "kind_of_order_is_decided_in_this_method": true, "net_moment_μB_per_formula_unit": 0.0, "covalent_groups_of_non_metals_per_formula_unit": {"C16H20N6": 1, "C8H4O4": 1}, "dimensions_of_bonding": 3, "is_polar": false, "nearest_neighbours_Å": {"H–C": 1.08, "C–O": 1.26, "N–C": 1.32, "C–C": 1.38, "Mn–O": 2.15}, "neighbours": {"N1": "2 C at 1.33 and 1.36 Å (104° apart) and 1 Mn at 2.23 Å", "N2": "2 C at 1.34 and 1.46 Å and 1 N at 1.36 Å", "N3": "1 C at 1.32 Å and 1 N at 1.36 Å (C–N–N 103°)", "H1, H2, H3, H4, H5, H6, H7, H8, H9, H10, H11 and H12": "1 C at 1.08 to 1.09 Å", "Mn": "4 O (2 at 2.15 and 2 at 2.17 Å) and 2 N at 2.23 Å [MnO₄N₂ octahedron, angles 85 to 95°]", "C1 and C6": "1 H at 1.08 Å and 2 N at 1.32 to 1.36 Å (N–C–N 110 to 114°)", "C2": "2 H at 1.09 Å (107° apart), 1 N at 1.46 Å and 1 C at 1.51 Å (N–C–C 113°)", "C3 and C9": "3 H at 1.09 Å and 1 C at 1.51 Å", "C4, C8, C11 and C12": "3 C at 1.40 to 1.51 Å", "C5 and C7": "1 H at 1.08 Å and 2 C at 1.38 to 1.40 Å (C–C–C 120 to 121°)", "C10": "2 O at 1.26 and 1.27 Å (125° apart) and 1 C at 1.50 Å", "O1 and O2": "1 C at 1.26 to 1.27 Å and 1 Mn at 2.15 to 2.17 Å (C–O–Mn 126 to 140°)"}, "lowest_mixture_of_other_formulas": [{"formula": "C", "share_of_atoms": 0.404}, {"formula": "NH3·H2O", "space_group": "Pbca", "share_of_atoms": 0.316, "formation_energy_eV_per_atom": -0.675}, {"formula": "NH3", "space_group": "P2_13", "share_of_atoms": 0.226, "formation_energy_eV_per_atom": -0.365, "structure_is_from": "the Materials Project"}, {"formula": "Mn3O4", "space_group": "I4_1/amd", "share_of_atoms": 0.04, "formation_energy_eV_per_atom": -2.125}, {"formula": "CH4", "space_group": "I-43m", "share_of_atoms": 0.014, "formation_energy_eV_per_atom": -0.258, "structure_is_from": "the Materials Project"}], "energy_above_that_mixture_meV_per_atom": 184}, "measured": ["Measured at an unlisted temperature: a = 5.059 Å, b = 9.540 Å, c = 11.701 Å, α = 90.95°, β = 91.60° and γ = 100.87° (Li et al., CrystEngComm, 2013; COD 7209592). The relaxed volume is 6.0% smaller. In the measured cell, the relaxed fractional coordinates put the farthest atom 0.62 Å from its measured place."], "notes_on_the_results": {"notes": ["DFT reaches this structure both by itself and after a learned potential has taken the relaxation's first steps. No distortion of lower symmetry was looked for, except any that an order of spins or orbitals brings, so the crystal may be unstable against one.", "Its volume ends 6% smaller than in the measured structure from which it began."]}, "run_times": {"relaxation_and_ground_state": ["The learned potential PET-OMat, first guess at the structure, which DFT may not use (59 atoms): 52 s on 4 vCPUs (AMD EPYC).", "r²SCAN+rVV10 single point, 25 runs (spin-polarised): from 10 s (59 atoms, 24 k-points, light settings) to 63 s (118 atoms, 48 k-points) on 16 vCPUs (AMD EPYC), summing to 11 min.", "r²SCAN+rVV10 relaxation, 6 runs (spin-polarised): from 12 s (59 atoms, 16 k-points, 2 steps) to 91 s (118 atoms, 12 k-points, 18 steps) on 16 vCPUs (AMD EPYC), summing to 4.3 min.", "r²SCAN+rVV10 single point with band energies, 3 runs (118 atoms, 48 k-points, spin-polarised): from 1.8 min (bands at 30 k-points) to 3.6 min (bands at 77 k-points) on 16 vCPUs (AMD EPYC), summing to 7.5 min.", "Together these used 6.2 vCPU-hours."]}}